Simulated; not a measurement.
{"formula": "C4H6Cl4N2Te", "space_group": "P-1", "property": "relaxed structure and formation energy", "method": {"name": "r²SCAN+rVV10", "program": "dft", "known_error": "On molecular and organic crystals with hydrogen in our tests, none with a Hubbard U, it put 14 formation energies 0.1 eV per atom below their measured enthalpies, and made volumes 5% too small, on average. Its competing phases and elements may have used any of our builds. Put on one zero, their energies agreed within 0.13 meV per atom in nine of ten, but about one magnetic run in fifty ended in another state."}, "notes": ["The values with spin–orbit coupling rest on a further run, with no atom moved. All the others leave it out.", "The hull is built from a list of measured and predicted phases of these elements, in the same method. Most of those were relaxed by a learned potential and then loosely by DFT, which in a few left the potential's cell as it was.", "The formation energy leaves out zero-point energy, which matters with so much hydrogen.", "The cohesive energy is relative to free atoms, and not to free molecules.", "An organic compound can lie far above the hull and still keep, since its bonds change only over high barriers.", "The groups are judged by their atoms' distances, and leave out bonds to metals.", "A label such as C1 counts that element's sites, in the structure's order.", "Our list of phases has no other structure of this formula, so none was compared.", "In a crystal of molecules, the gap in r²SCAN+rVV10 was typically 35 to 45% narrower than by G₀W₀ in our tests.", "With spin–orbit coupling a gap in r²SCAN+rVV10 is usually too narrow, so it needn't be nearer the real one than the gap without."], "structure": {"cell": {"a": 5.844, "b": 7.284, "c": 12.419, "alpha": 89.24, "beta": 89.24, "gamma": 84.47}, "sites": [["C", "2i", 0.0086, 0.1043, 0.1174], ["C", "2i", 0.0358, 0.7612, 0.4944], ["C", "2i", 0.148, 0.2366, 0.4273], ["C", "2i", 0.1915, 0.7716, 0.9061], ["H", "2i", 0.098, 0.1702, 0.3541], ["H", "2i", 0.1586, 0.6873, 0.977], ["H", "2i", 0.185, 0.3772, 0.4075], ["H", "2i", 0.2335, 0.6822, 0.8375], ["H", "2i", 0.3019, 0.1602, 0.4599], ["H", "2i", 0.3364, 0.851, 0.9216], ["N", "2i", 0.171, 0.0056, 0.1343], ["N", "2i", 0.1851, 0.7589, 0.4326], ["Te", "2i", 0.4246, 0.7546, 0.2488], ["Cl", "2i", 0.2191, 0.5006, 0.1745], ["Cl", "2i", 0.3372, 0.2612, 0.9053], ["Cl", "2i", 0.3415, 0.4703, 0.654], ["Cl", "2i", 0.3499, -0.0008, 0.6774]], "relaxed_in": "r²SCAN+rVV10", "before_relaxation": {"source": "a measured one from the Crystallography Open Database", "space_group": "P-1", "cell": {"a": 5.933, "b": 7.452, "c": 12.619, "alpha": 88.75, "beta": 88.66, "gamma": 84.98}, "sites": [["C", "2i", 0.0112, 0.1099, 0.1198], ["C", "2i", 0.0354, 0.749, 0.4979], ["C", "2i", 0.1445, 0.2341, 0.4224], ["C", "2i", 0.1869, 0.7678, 0.9047], ["H", "2i", 0.0953, 0.1676, 0.3622], ["H", "2i", 0.1531, 0.6924, 0.9666], ["H", "2i", 0.1807, 0.3543, 0.3982], ["H", "2i", 0.2268, 0.691, 0.8438], ["H", "2i", 0.2792, 0.169, 0.4529], ["H", "2i", 0.3142, 0.8378, 0.9201], ["N", "2i", 0.1673, 0.0144, 0.1386], ["N", "2i", 0.1772, 0.7349, 0.4357], ["Te", "2i", 0.4247, 0.7529, 0.2502], ["Cl", "2i", 0.2288, 0.511, 0.1713], ["Cl", "2i", 0.3436, 0.248, 0.9001], ["Cl", "2i", 0.3503, 0.4683, 0.6604], ["Cl", "2i", 0.3519, 0.016, 0.6732]]}}, "values": {"formation_energy_eV_per_atom": -0.251, "energy_above_hull_meV_per_atom": 273, "cohesive_energy_eV_per_atom": 3.91, "band_gap_eV": 3.52, "gap_is_direct": false, "least_direct_gap_eV": 3.55, "density_g_per_cm3": 2.22, "volume_Å3_per_atom": 15.47, "magnetic_order": "none", "formation_energy_with_spin_orbit_eV_per_atom": -0.247, "band_gap_with_spin_orbit_eV": 3.38, "least_direct_gap_with_spin_orbit_eV": 3.41, "covalent_groups_of_non_metals_per_formula_unit": {"C2H3N": 2, "TeCl4": 1}, "dimensions_of_bonding": 0, "is_polar": false, "nearest_neighbours_Å": {"C–H": 1.09, "C–N": 1.15, "Te–Cl": 2.35}, "neighbours": {"C1 and C2": "1 N at 1.15 Å and 1 C at 1.44 Å (N–C–C 179°)", "C3 and C4": "3 H at 1.09 Å and 1 C at 1.44 Å", "H1, H2, H3, H4, H5 and H6": "1 C at 1.09 Å", "N1 and N2": "1 C at 1.15 Å and 1 Te at 2.65 to 2.66 Å (C–N–Te 154 to 163°)", "Te": "4 Cl at 2.35 to 2.52 Å and 2 N at 2.65 and 2.66 Å", "Cl1, Cl2, Cl3 and Cl4": "1 Te at 2.35 to 2.52 Å"}, "lowest_mixture_of_other_formulas": [{"formula": "NH4Cl", "space_group": "P-43m", "share_of_atoms": 0.529, "formation_energy_eV_per_atom": -0.706, "structure_is_from": "the Materials Project"}, {"formula": "C", "share_of_atoms": 0.235}, {"formula": "TeCl4", "space_group": "C2/c", "share_of_atoms": 0.162, "formation_energy_eV_per_atom": -0.803, "structure_is_from": "the Materials Project"}, {"formula": "Te3Cl2", "space_group": "P2_1/c", "share_of_atoms": 0.044, "formation_energy_eV_per_atom": -0.421, "structure_is_from": "the Materials Project"}, {"formula": "N2", "space_group": "P4_2/mnm", "share_of_atoms": 0.029, "formation_energy_eV_per_atom": -0.047, "structure_is_from": "the Materials Project"}], "energy_above_that_mixture_meV_per_atom": 273}, "measured": ["Measured at 123 K: a = 5.933 Å, b = 7.452 Å, c = 12.619 Å, α = 88.75°, β = 88.66° and γ = 84.98° (Shlykov et al., Dalton Transactions, 2010; COD 7024888). The relaxed volume is 5.3% smaller. In the measured cell, the relaxed fractional coordinates put every atom within 0.22 Å of its measured place.", "Measured: volume 16.34 Å³/atom (123 K, diffraction)."], "notes_on_the_results": {"notes": ["DFT reaches this structure both by itself and after a learned potential has taken the relaxation's first steps. No distortion of lower symmetry was looked for, except any that an order of spins or orbitals brings, so the crystal may be unstable against one.", "Its volume ends 5% smaller than in the measured structure from which it began. The calculation leaves out thermal and zero-point expansion.", "The strongest bonds, judged by their lengths, form separate C₂H₃N and TeCl₄ groups, and the shortest contact between those is N–Te at 2.65 Å.", "The formation energy is relative to graphite, H₂ molecules, N₂ molecules, trigonal Te and Cl₂ molecules.", "The relaxed crystal is itself among the listed phases, and the Materials Project or the COD lists a sample in its space group.", "No moments survive from a start with parallel spins.", "The band gap is indirect, from the zone-boundary point k = (0, 0.5, 0) to Γ. The least direct gap lies at Γ. Here k is in the reciprocal axes of the conventional cell."]}, "run_times": {"relaxation_and_ground_state": ["The learned potential PET-MAD, first guess at the structure, which DFT may not use (34 atoms): 30 s on 4 vCPUs (AMD EPYC).", "r²SCAN+rVV10 single point, 3 runs (34 atoms): from 6 s (12 k-points) to 13 s (18 k-points, spin-polarised) on 16 vCPUs (AMD EPYC), summing to 29 s.", "r²SCAN+rVV10 relaxation, 4 runs (34 atoms): from 8 s (24 k-points, 2 steps) to 33 s (18 k-points, 12 steps) on 16 vCPUs (AMD EPYC), summing to 83 s.", "r²SCAN+rVV10 single point with band energies, 2 runs (34 atoms, 24 k-points): 11 s (bands at 14 k-points) and 17 s (bands at 81 k-points) on 16 vCPUs (AMD EPYC).", "r²SCAN+rVV10+SOC single point with band energies, 2 runs (34 atoms, 12 k-points): 20 s (bands at 12 k-points) and 25 s (with a search for the band edges over many further k-points) on 16 vCPUs (AMD EPYC).", "Together these used 51 vCPU-minutes."]}}